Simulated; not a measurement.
{"formula": "ZnTiO3", "space_group": "R3c", "property": "point defect", "of": {"defect": "Nb on Ti's site"}, "method": {"name": "HSE06 supercell at one k-point, with the atoms held where r²SCAN left them after a search in PBEsol, and corrected for its size", "program": "VASP 6.6.1, with our DFT code for the band gap and the permittivities, and pydefect 0.10.1 for the correction", "known_error": "Twenty donors' levels were 0.13 eV from measured ones on average, but the eight deeper than 0.1 eV were 0.3 off and the worst 1.2."}, "notes": ["Charges from +1 to −1 were calculated, in a supercell of 80 atoms whose images lie 10.2 Å apart. There, at one mean-value k-point, away from Γ, VASP relaxed eight defect structures with PBEsol, and then, with r²SCAN, the best at each charge that the defect held. A relaxation stops, often at its first step in the second functional, once it is predicted to gain under 4 meV more in the first or 8 meV in the second, and that gain is counted. One that runs out of steps may have up to 50 meV left. The size correction (after Kumagai and Oba) uses a static permittivity of 28 to 37 by axis.", "Only the nearest neighbours are listed, so longer bonds may be left out.", "In such a compound of Ti, HSE06's gap may be too wide as well as too narrow, and the levels' depths err with it.", "The remaining notes are on the crystal's structure and ground state.", "A real form can lie above another if it is made at high pressure or temperature. DFT can also misrank two forms, as r²SCAN puts rutile above anatase, and hcp Co above bcc.", "In a wide-gap oxide of Ti, V, Nb, Ta, Mo or W, the gap in r²SCAN is typically 0 to 15% below the measured edge of absorption, by our tests."], "caution": "Some of these results are doubtful; see the notes after them.", "structure": {"cell": {"a": 5.083, "c": 13.752}, "sites": [["Zn", "6a", 0, 0, 0], ["Ti", "6a", 0, 0, 0.2204], ["O", "18b", 0.0429, 0.3434, 0.2829]], "relaxed_in": "r²SCAN", "starting_structure": "a calculated one from the Materials Project"}, "values": {"host_band_gap_eV": 4.57, "stable_charges": null, "transition_levels": [{"charges": "+1/0", "above_valence_band_eV": null, "below_conduction_band_eV": null}]}, "ground_state": {"method": "r²SCAN", "program": "our DFT code", "energy_above_hull_meV_per_atom": 35, "magnetic_order": "none"}, "notes_on_the_results": {"notes": ["VASP then ran HSE06 on three of the defect's structures and on the perfect cell, with the atoms held. Those are the states that were stable in r²SCAN or might become so, and the hybrid hasn't tested any other charge. The valence-band top is the perfect cell's highest level, moved by r²SCAN's step from its k-point to the true top, and the gap of 4.6 eV is HSE06's by our DFT code.", "The study in r²SCAN has these doubts. An electron traps itself beside it by 0.58 eV, and in the perfect crystal by 0.46 eV, so the defect hardly binds it, and the energy and levels at a charge of 0 aren't counted. The hybrid ran only on its structures, so a level beside a charge of 0 isn't settled here either.", "As the Fermi level rises through the gap, the defect's charge seems to go from +1 to 0. (+1/0) isn't settled, and came out 3.86 eV above the valence-band top and 0.71 eV below the conduction-band bottom. No negative state was found to be stable in the gap (but no starting structure put a second electron into the first one's distortion).", "Counting from the valence-band top, the study from r²SCAN's energies, in the same gap, has (+1/0) at 3.98 eV. That study's energy at a charge of 0 isn't plain r²SCAN's, whose self-interaction tends to spread a carrier. The trapped electron's energy is taken from its orbital, as calculated in the same structure without that carrier. Not all of that study's levels are settled.", "At a charge of +1, it has 6 O at 1.92 to 2.11 Å, where Ti had 6 O at 1.86 to 2.12 Å. At a charge of 0, with one unpaired electron and 85% of the atoms' spin on one Ti, it has 6 O at 1.91 to 2.14 Å, where Ti had 6 O at 1.86 to 2.12 Å.", "With self-interaction taken out, the study in r²SCAN traps an electron 0.59 eV from the conduction-band bottom, at a charge of 0. Methods can differ by half an eV or more on such a carrier, even on one structure.", "Where Nb has a partly filled d or f shell, its levels are less sure, since its structures and spins are r²SCAN's, and a hybrid too can misplace such a shell. At a charge of −1 the extra electrons spread widely from each of the search's usual starting structures that settled in PBEsol, whose conduction band lies too low. A DX centre isn't ruled out.", "The remaining notes are on the crystal's structure and ground state.", "Another structure of this formula, one from the Materials Project in space group R-3, lies 26 meV per atom below the crystal."]}, "run_times": {"this_property": ["Our DFT code, r²SCAN single point (10 atoms, 108 k-points): 6 s on 4 vCPUs (Intel Xeon 6975P-C).", "Our DFT code, HSE06 single point with band energies (10 atoms, 4×4×4 k-mesh, bands at 2 k-points): 19 s on 16 vCPUs (AMD EPYC).", "Our DFT code, r²SCAN single point with band energies (10 atoms, 6×6×6 k-mesh, bands at 4 k-points): 11 s on 4 vCPUs (AMD EPYC).", "Our DFT code, r²SCAN DFPT Γ-point phonons, permittivity and Born charges with their ground state (10 atoms, 108 k-points, further k-points of its own for the field's response): 24 s on 4 vCPUs (AMD EPYC 9R45).", "pydefect, finite-size charge corrections, 15 runs: 2 to 3 s each on 4 vCPUs, summing to 35 s.", "Its runs, timed or not, include those on the perfect crystal, and the semilocal search for the defect's structures."]}}